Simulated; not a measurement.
{"formula": "Nb3Rh3Ir2", "space_group": "Pmmm", "property": "orbital make-up of the electronic states", "method": {"name": "r²SCAN, with Löwdin's projections of the states", "program": "our DFT code", "known_error": "In our tests on 61 crystals, our DFT code and VASP agreed within 0.05 eV on a centre and 1 point on a share nine times in ten, but another choice of orbitals often changes a share by 10 to 60% of itself, and typically moves a centre by 0.1 eV, or by 0.3 for an early metal's d and 0.7 for a metal's p."}, "notes": ["Our DFT code projects the states on free atoms' orbitals, made orthogonal by Löwdin's method, and our own script averages over energy, so counts and shares are approximate.", "A shell's centre is the mean energy of the middle 80% of its filled states, over all its element's atoms, and its marks are the means around their 10% and 90% points. Its count includes its share of the bonds, so a formally empty shell has one too.", "Energies are from the Fermi level, and states are counted down to −12 eV, or −17 for Nb 4d. A shell may have gaps between its marks, so its centre is a mean and needn't be a level. Weight in a distant band can pull a mark far out, and the centre too.", "Densities of states are of both spins, and are converged to about 5%, except beside narrow peaks and in dips. Those at the Fermi level are averaged over about 0.1 eV, so beside a steep edge they take in its tail.", "The rest of the states lies in shells that aren't named, such as most elements' outer s, or in no orbital, as between the atoms. Most metals' empty p shells aren't projected on, so their neighbours' counts and shares take in part of that weight.", "These states are calculated without spin–orbit coupling, which would split Ir 5d."], "values": {"filled_shells": {"Nb 4d": {"electrons_per_atom": 4.1, "centre_eV": -2.94, "lower_mark_eV": -5.5, "upper_mark_eV": -0.4}, "Rh 4d": {"electrons_per_atom": 8.2, "centre_eV": -3.1, "lower_mark_eV": -5.3, "upper_mark_eV": -1.0}, "Ir 5d": {"electrons_per_atom": 7.9, "centre_eV": -3.3, "lower_mark_eV": -5.3, "upper_mark_eV": -1.1}}, "states_at_the_fermi_level_per_eV_per_atom": 0.76, "mean_states_per_eV_per_atom_in_ranges_from_the_fermi_level": {"−1.5 to 0 eV": 0.92, "−0.3 to 0 eV": 0.88, "0 to 0.3 eV": 0.61, "0 to 1.5 eV": 0.69}, "shares_at_the_fermi_level_percent": {"Nb 4d": 50, "Rh 4d": 27, "Ir 5d": 15, "the rest": 9}, "states_at_the_fermi_level_per_eV_per_atom_of_its_element": {"Nb 4d": 1.01, "Rh 4d": 0.55, "Ir 5d": 0.45}}, "structure": {"cell": {"a": 3.864, "b": 3.903, "c": 8.064}, "sites": [["Nb", "1a", 0, 0, 0], ["Nb", "2r", 0, 0.5, 0.2642], ["Rh", "1c", 0, 0, 0.5], ["Rh", "1f", 0.5, 0.5, 0], ["Rh", "1h", 0.5, 0.5, 0.5], ["Ir", "2s", 0.5, 0, 0.2548]], "relaxed_in": "r²SCAN", "starting_structure": "a calculated one from the Alexandria database"}, "ground_state": {"method": "r²SCAN", "program": "our DFT code", "energy_above_hull_meV_per_atom": 28, "magnetic_order": "none"}, "notes_on_the_results": {"notes": ["Within 1.5 eV of the Fermi level the density of states, per eV and atom and averaged over about 0.1 eV, is highest (1.19) at −1.40 eV. Within 1.5 eV of the Fermi level it is lowest (0.53) at +0.40 eV."]}, "run_times": {"this_property": ["Our DFT code, r²SCAN single point with density of states (8 atoms, 405 k-points, 2,312-point k-mesh for the density of states): 21 s on 16 vCPUs (AMD EPYC)."]}}